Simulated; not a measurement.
{"formula": "Ba2CoIr3O12", "space_group": "C2/m", "property": "a calculation that gave no result", "of": {"calculation": "the spins' linear response", "settings": {"transition": "Curie", "functional": "r2SCAN"}}, "method": {"name": "the spins' linear response, for the crystal as relaxed in r²SCAN+U (U = 2.3 eV on Co)", "program": "dft"}, "notes": ["The remaining notes are on the crystal's structure and ground state.", "The magnetic orders were compared without spin–orbit coupling, which is strong on Ir, and can change which is lowest.", "r²SCAN+U can choose the wrong magnetic order, or give one to a crystal that really has none.", "With a U, an order of the d orbitals can distort a crystal far more than it really does."], "caution": "The crystal's structure or ground state is in some doubt; see the notes after the results.", "structure": {"cell": {"a": 11.877, "b": 7.053, "c": 6.934, "beta": 124.01}, "sites": [["Ba", "4i", 0.356, 0, 0.6425], ["Co", "2a", 0, 0, 0], ["Ir", "2c", 0, 0, 0.5], ["Ir", "4e", 0.25, 0.25, 0], ["O", "4i", 0.0707, 0, 0.3156], ["O", "4i", 0.3367, 0, 0.0687], ["O", "8j", 0.1237, 0.1918, 0.0752], ["O", "8j", 0.1339, 0.1998, 0.6669]], "relaxed_in": "r²SCAN+U (U = 2.3 eV on Co)", "starting_structure": "a calculated one from the Alexandria database"}, "ground_state": {"method": "r²SCAN+U", "program": "dft", "energy_above_hull_meV_per_atom": 70, "magnetic_order": "ferrimagnetic", "kind_of_order_is_decided_in_this_method": false}, "notes_on_the_results": {"notes": ["The calculation in r²SCAN gave no ordering temperature. The response leaves out the U with which the crystal was relaxed. The response couldn't be completed, as happens where a moment dies on the finer mesh or the state is unstable, so there are no values.", "The remaining notes are on the crystal's structure and ground state.", "The crystal's structure is within 0.1 Å of space group R-3m.", "The crystal's relaxation began in space group R-3m with 18 atoms in the primitive cell, and didn't keep that symmetry.", "The magnetic order is undecided, since the lowest states are too close to rank with confidence.", "The crystal comes out as a metal with its U, which suits insulators: a U favours moments, and an order of charges or orbitals that would open a gap can be missed."]}, "run_times": {"this_calculation": ["r²SCAN single point (18 atoms, 4×4×4 k-mesh, spin-polarised, light settings): 18 s on 16 vCPUs (AMD EPYC).", "r²SCAN single point with exchange couplings, stopped by an error (18 atoms, 7×7×7 k-mesh, spin-polarised): 13 min on 16 vCPUs (AMD EPYC).", "Together these used 3.5 vCPU-hours."]}}